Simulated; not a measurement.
{"formula": "Au2Al", "space_group": "I4/mmm", "property": "surface energy and work function", "of": {"face": "(1 1 0)", "termination": "Au2Al, with Au2Al at 2.36 Å beneath it as cut"}, "method": {"name": "r²SCAN on a slab", "program": "dft", "known_error": "In our r²SCAN tests, work functions were 0.2 eV too low on average and up to 0.7 (37 faces of 16 crystals), and five elements' mean surface energies within 21% of measurement; compounds' are untested."}, "notes": ["The surface stress is rough: in our test on one face of a metal, it went from 0.8 to 1.9 N/m with the mesh and the thickness.", "The cut breaks 19.2 Au–Al (2.73 Å) and 9.6 Au–Au (2.89 Å) bonds per nm², for the two new faces together.", "The slab is bare and stoichiometric. A learned potential (PET-OMat) chose its cut and starting positions, from which r²SCAN relaxed it, with its middle held. A reconstruction may have been missed, and no other thickness was tried.", "The values leave out spin–orbit coupling.", "The remaining notes are on the crystal's structure and ground state.", "A real form can lie above another if it is made at high pressure or temperature. DFT can also misrank two forms, as r²SCAN puts rutile above anatase, and hcp Co above bcc."], "caution": "The crystal's structure or ground state is in some doubt; see the notes after the results.", "values": {"surface_energy_J_per_m2": 0.77, "work_function_eV": 4.8, "tensile_surface_stress_averaged_over_directions_N_per_m": 3.9, "outer_atoms_move_out_from_slab_middle_A": {"Au": 0.08, "Al": 0.0}}, "structure": {"cell": {"a": 3.336, "c": 8.829}, "sites": [["Au", "4e", 0, 0, 0.3441], ["Al", "2a", 0, 0, 0]], "relaxed_in": "r²SCAN", "starting_structure": "a calculated one from the Materials Project", "slab": {"atoms": 21, "thickness_A": 16.5, "surface_cell": {"a": 4.72, "b": 5.01, "gamma": 118.1}}}, "ground_state": {"method": "r²SCAN", "program": "dft", "energy_above_hull_meV_per_atom": 18, "magnetic_order": "none"}, "notes_on_the_results": {"notes": ["The remaining notes are on the crystal's structure and ground state.", "Another structure of this formula, one built by analogy in space group Cmc2_1, lies 14 meV per atom below the crystal."]}, "run_times": {"this_property": ["The learned potential PET-OMat, first guess at the structure, which DFT may not use (3 atoms): 10 s on 4 vCPUs (AMD EPYC).", "The learned potential PET-OMat, screening and relaxations of candidate slabs, 3 runs (at most 112 atoms): from 39 s (1 face) to 2.6 min (12 faces) on 16 vCPUs (AMD EPYC), summing to 4.7 min.", "r²SCAN relaxation in a fixed cell, 3 runs (cell with vacuum): from 15 s (21 atoms, 64 k-points, 3 steps) to 2.2 min (30 atoms, 48 k-points, 6 steps) on 16 vCPUs, summing to 4.0 min.", "r²SCAN single point, 5 runs: from 15 s (21 atoms, 144 k-points, cell with vacuum) to 88 s (24 atoms, 144 k-points, cell with vacuum) on 16 vCPUs, summing to 3.4 min.", "r²SCAN single point (3 atoms, 4,032 k-points): 22 s on 4 vCPUs (AMD EPYC).", "Together these used 3.3 vCPU-hours.", "These runs were for 3 cuts of its faces together."]}}